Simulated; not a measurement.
{"formula": "K2Sc2TiS6", "space_group": "C2/m", "property": "refractive index and optical absorption", "method": {"name": "r²SCAN by independent particles, moved to HSE06's gap, without excitons, local fields, phonons or spin–orbit coupling", "program": "dft", "known_error": "In our tests on 54 crystals with direct gaps over 1.2 eV, it missed the refractive index measured below the gap by 3% on average, while Abbe numbers were about a quarter too high, and absorption near the edge was often only half the measured."}, "notes": ["The onsets share the error of HSE06's gap. In our tests on 150 semiconductors to which it gave 1 to 4 eV, HSE06 missed the measured gap by 0.3 eV on average, and was up to about 1 eV too narrow in ionic ones.", "The remaining notes are on the crystal's structure and ground state.", "The gap in r²SCAN is typically 20 to 30% too narrow, by our tests."], "values": {"refractive_index_at_long_wavelengths": 2.44, "electronic_permittivity": 5.94, "refractive_index_at_589_nm": 2.8, "refractive_index_at_589_nm_by_polarisation": {"perpendicular to the ab plane": 2.4, "along a": 2.97, "along b": 3.0}, "birefringence_at_long_wavelengths": 0.307, "birefringence_at_589_nm": 0.603, "abbe_number": null, "onset_of_direct_absorption_at_1_per_μm_eV": 2.32, "onset_above_band_gap_eV": 0.36, "onset_of_direct_absorption_at_10_per_μm_eV": 2.4, "direct_absorption_at_589_nm_per_μm": 0, "efficiency_of_an_ideal_solar_cell_0.5_μm_thick_by_direct_absorption_percent": 13.6}, "structure": {"cell": {"a": 6.396, "b": 11.022, "c": 7.764, "beta": 106.42}, "sites": [["K", "4g", 0, 0.1699, 0], ["Sc", "4h", 0, 0.333, 0.5], ["Ti", "2c", 0, 0, 0.5], ["S", "4i", 0.2547, 0, 0.3138], ["S", "8j", 0.2243, 0.1591, 0.6874]], "relaxed_in": "r²SCAN", "starting_structure": "a calculated one from the Alexandria database"}, "ground_state": {"method": "r²SCAN", "program": "dft", "energy_above_hull_meV_per_atom": 0, "magnetic_order": "none"}, "notes_on_the_results": {"notes": ["Every transition is moved up by 0.78 eV, which makes the least direct gap 2.25 eV, as in HSE06. The band gap in HSE06 is 1.96 eV, and without phonons nothing is absorbed between the two.", "The transition across r²SCAN's least direct gap, at Γ, is weak: its Kane energy 2|p|²/m is 0.23 eV, as a mean over polarisations. That is summed over the 2 transitions within about 0.03 eV of the lowest. The first transition at that point whose mean Kane energy is 1 eV or more lies 0.11 eV higher.", "Some polarisation reaches 1 per μm at 2.29 eV, and at 2.74 eV all of them do, a spread of 0.45 eV. The first polarisation lies along b and the last perpendicular to the ab plane, 90° apart.", "Up to 9 eV, the mean ε₂, smoothed by 0.1 eV, has peaks of 5.6 at 3.3 eV, 5.2 at 4.3 eV, 7.7 at 6.0 eV and 5.9 at 6.8 eV.", "The mean index rises by 0.2482 from 656 to 486 nm, for an Abbe number of 7.3, which doesn't count, since the crystal absorbs at or near those wavelengths.", "Sunlight (AM1.5G) offers 15.4 mA/cm² above the band gap of 1.96 eV, of which a film 500 nm thick on a mirror, with no reflection at its front, absorbs 8.9 by direct transitions. With only the radiative loss of a perfect absorber with that gap, a film's efficiency would be 13.6%."]}, "run_times": {"this_property": ["HSE06 single point with band energies (11 atoms, 63 k-points, bands at 7 k-points): 18 s on 16 vCPUs (AMD EPYC).", "r²SCAN single point with independent-particle optics (11 atoms, 63 k-points, 108 bands, k·p interpolation between the k-points): 52 s on 4 vCPUs (Intel Xeon).", "r²SCAN single point with independent-particle optics (11 atoms, 63 k-points, 1 k-point for the optics, 32 empty bands): 11 s on 4 vCPUs (AMD EPYC).", "Together these used 9.0 vCPU-minutes."]}}